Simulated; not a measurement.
{"title": "Diffusion of Ge through hexagonal VN, by N vacancies", "series": ["Ge in conducting nitrides, on a non-metal's site", "Guests in hexagonal VN, on the N site"], "method": "Plane-wave PAW DFT in our DFT code, in a neutral periodic cell of the ideal crystal, of fixed size, at 0 K, with no zero-point energy or spin–orbit coupling. The learned potential PET-OMat-S 1.0 proposed starting structures, and gives none of the values. r²SCAN relaxed them with quicker settings: a 2×2×2 k-mesh, a smearing of 0.2 eV, coarser grids, larger cores for a host's late metals, and plane waves that fade out around 390 eV. r²SCAN's energies are single points at those structures, on a 6×6×6 mesh (interpolated from a coarser one) with that cutoff at 510 eV and a search for lower electronic and magnetic states, and are extrapolated from a smearing of 0.1 eV to none. PBEsol, RPBE and optB86b-vdW gave single points on the coarse mesh, with spin only where r²SCAN has moments and with those structures stretched to each one's own lattice, and take r²SCAN's correction for the mesh.", "search": "The potential found 8 forms and tried 33 paths between them. r²SCAN then made 7 relaxations, screened the saddles that could matter by single points, and made 5 climbing-image elastic bands, from bent starts. No saddle's vibrations were calculated. The search allows one vacancy, within 4.8 Å of the guest, and at most one host atom on a wrong site, so it leaves out clusters of vacancies. This is diffusion through the perfect lattice, while in a real film grain boundaries are often much faster.", "definitions": "The migration barrier is the highest saddle of the lowest path found on which the guest can travel without end, over the defect's lowest form. The pair has to travel as a whole, so the vacancy must also get round the guest, or leave it and come back. A binding energy is positive where the two attract. The activation energies are the highest saddle over the lone guest on its site, with and without the cost of making the vacancy, and hold at low temperature while few guests are paired. But where a vacancy costs less than the binding energy, most guests on these sites are paired in equilibrium, so the one with equilibrium vacancies counts from the pair, and equals the migration barrier. Clusters aren't allowed for. A guest that prefers another sort of site has to pay that difference too. A removed host atom goes to a reservoir at either of two limits. Each is where the host meets that pure element (body-centred cubic V; N₂ gas) or, if that comes first, where the other element's vacancies cost nothing. Each method has its own limits, which are named as in r²SCAN. These are outer bounds, which ignore antisites, the host's other compounds and any that the guest would form. A relaxation volume is by how much the defect would swell the crystal at a fixed shape (which the bulk modulus also assumes), and directions are on the conventional cell's three axes.", "known_errors": "Against measurements, the main method's activation energies with equilibrium vacancies, taken at a pure element's chemical potential or midway between the two and not at these records' narrower limits, were 51% off on average (2.25 eV, and at worst 101% too high, for Mo in MoSi₂) for 10 cases in TiC, ZrC, NbC, NiAl, MoSi₂, TiSi₂, CoSi₂ and TiN, and 9 were too high. That misses our mark for the values. The other functionals erred alike. The cell's size and the search's limits explain a part. The rest, which wasn't tested, is probably that real samples are off stoichiometry, and diffuse by clusters of defects or along boundaries. So diffusion in a real film may be many decades faster. The barrier wasn't checked apart from the other terms. In tests, a final mesh 1.6 times as dense moved 9 barriers by 0.01 eV on average (0.4% of their size, and 0.03 eV at most), and 21 vacancies' formation energies by 0.03 eV on average (1.4% of their size, and 0.13 eV at most). Cells of twice the size moved 14 barriers by 0.09 eV on average (3.0% of their size, and 0.39 eV at most), and 12 vacancies' formation energies by 0.07 eV on average (2.3% of their size, and 0.29 eV at most). VASP in our DFT code's place moved 7 barriers by 0.01 eV on average (0.3% of their size, and 0.02 eV at most), and 4 vacancies' formation energies by 0.01 eV on average (0.3% of their size, and 0.02 eV at most). The search can miss a lower path or form. Of 53 routes that a test searched again, twice as hard and with other potentials, 4 ended with a saddle or a resting form over 0.1 eV lower, and 2 with one that much higher, by up to 23% of the barrier. Binding energies are less sure in proportion. The denser mesh moved 7 of them by 0.03 eV on average (9% of their size, and 0.06 eV at most), and the larger cells moved 10 by 0.04 eV (10%, and 0.14 eV at most).", "doubts": ["Some of these results are doubtful; see the notes after them."], "host": {"name": "hexagonal VN", "structure": "WC type", "space_group": "P-6m2 (187)", "r²SCAN lattice constants, Å": [2.728, 2.728, 2.633], "r²SCAN bulk modulus, GPa": 359, "supercell": "128 sites, at least 10.53 Å from their images", "formation energy, eV per atom": {"r²SCAN": -1.35, "PBEsol": -1.38, "RPBE": -0.97, "optB86b-vdW": -1.37}, "r²SCAN mean Bader charges, e": {"V": 1.49, "N": -1.49}, "r²SCAN chemical potentials, in eV from the pure elements'": {"V-rich": {"V": 0.0, "N": -2.71}, "N-rich": {"V": -2.71, "N": 0.0}}}, "values": {"migration barrier, eV": {"r²SCAN": 3.75, "PBEsol": 3.62, "RPBE": 3.42, "optB86b-vdW": 3.57}, "vacancy's formation energy, eV": {"against pure N": {"r²SCAN": 3.87, "PBEsol": 3.91, "RPBE": 2.97, "optB86b-vdW": 3.9}, "V-rich": {"r²SCAN": 1.16, "PBEsol": 1.15, "RPBE": 1.02, "optB86b-vdW": 1.16}, "N-rich": {"r²SCAN": 3.87, "PBEsol": 3.91, "RPBE": 2.97, "optB86b-vdW": 3.9}}, "activation energy with equilibrium vacancies, eV": {"V-rich": {"r²SCAN": 4.32, "PBEsol": 4.31, "RPBE": 3.93, "optB86b-vdW": 4.25}, "N-rich": {"r²SCAN": 7.03, "PBEsol": 7.06, "RPBE": 5.88, "optB86b-vdW": 6.99}}, "binding energy of the lowest pair, eV": {"r²SCAN": 0.58, "PBEsol": 0.46, "RPBE": 0.51, "optB86b-vdW": 0.47}, "activation energy at a fixed concentration of vacancies, eV": {"r²SCAN": 3.17, "PBEsol": 3.16, "RPBE": 2.91, "optB86b-vdW": 3.09}, "r²SCAN binding energy of a pair 4.72 Å apart, partly with the quicker settings, eV": 0.13, "the path's highest hop that moves the guest": {"in which": "the guest moves 2.56 Å", "its top over the lowest pair, eV": {"r²SCAN": 2.22, "PBEsol": 2.35, "RPBE": 2.23, "optB86b-vdW": 2.3}}, "directions": "That barrier is for travel within the (0 0 1) plane or any equivalent. A vacancy that goes further than 4.8 Å from the guest wasn't tried, and might open more directions at that barrier.", "migration barrier in all three dimensions (an upper bound), eV": {"r²SCAN": 4.64, "PBEsol": 4.79, "RPBE": 4.22, "optB86b-vdW": 4.61}, "agreement": "r²SCAN, PBEsol, RPBE and optB86b-vdW put the migration barrier from 3.42 to 3.75 eV, a spread of 9% of r²SCAN's value."}, "rates": {"about": "Each is log₁₀ of a rate in s⁻¹, as ν exp(−E/kT) with that functional's energy. ν is 13 THz, the frequency in a sine-shaped well of the limiting hop's r²SCAN height, length and mass. That leaves out the entropy and the number of equivalent hops, which can add two or more decades, and an error of 0.1 eV is 0.75 decades at 400 °C.", "one pair's passages over the highest saddle": {"100 °C": {"r²SCAN": -37.5, "PBEsol": -35.8, "RPBE": -33.0, "optB86b-vdW": -35.0}, "400 °C": {"r²SCAN": -14.9, "PBEsol": -14.0, "RPBE": -12.5, "optB86b-vdW": -13.6}, "800 °C": {"r²SCAN": -4.5, "PBEsol": -3.9, "RPBE": -2.9, "optB86b-vdW": -3.6}}}, "the lowest form, in r²SCAN": {"form": "The guest is on a site of N, 0.11 Å from its centre. Empty site: N (2.5 Å from the guest).", "guest's nearest atoms' distances, Å": {"V": [2.21, 2.21, 2.21, 2.26, 2.26, 2.26], "N": [2.77, 2.77, 2.77, 2.77, 2.77, 2.77, 2.77]}, "guest's Bader charge, e": -0.76, "guest's Bader volume, Å³": 14.1, "guest's moment, μB": 0.0, "relaxation volume, Å³": 13.7, "atoms around the guest (x y z from it, Å)": "V 0.00 -1.81 1.26; V 1.57 0.91 1.26; V -1.57 0.91 1.26; V 0.00 -1.69 -1.50; V 1.47 0.85 -1.50; V -1.47 0.85 -1.50; N 0.00 0.00 -2.77; N 1.37 -2.41 -0.12; N 2.77 0.02 -0.12; N -1.37 -2.41 -0.12; N 1.40 2.39 -0.12; N -2.77 0.02 -0.12; N -1.40 2.39 -0.12; V 2.73 -1.57 1.21; V -2.73 -1.57 1.21; V 0.00 3.15 1.21; V 2.73 -1.58 -1.43; V -2.73 -1.58 -1.43; V 0.00 3.15 -1.43"}, "the highest saddle, in r²SCAN": {"on a hop in which": "an atom of N moves 2.64 Å", "that atom's nearest atoms' distances, Å": {"V": [1.88, 1.88, 2.07, 2.07, 2.26, 2.26], "N": [2.14]}, "guest's nearest atoms' distances, Å": {"V": [2.21, 2.21, 2.23, 2.23, 2.25, 2.25], "N": [2.67, 2.67, 2.74, 2.76, 2.81, 2.82, 2.83]}, "guest's Bader charge, e": -0.67, "guest's Bader volume, Å³": 13.5, "guest's moment, μB": 0.01, "relaxation volume, Å³": 15.9, "atoms around the guest (x y z from it, Å)": "V 1.44 0.93 -1.39; V 1.44 0.93 1.39; V -0.09 -1.74 -1.39; V -0.09 -1.74 1.39; V -1.55 0.84 -1.39; V -1.55 0.84 1.39; N -0.09 -0.01 -2.67; N -0.09 -0.01 2.67; N 1.28 -2.42 0.00; N 1.13 2.51 0.00; N -1.50 2.37 0.00; N -1.45 -2.42 0.00; N -2.83 0.01 0.00; N 2.93 1.35 0.00; V 2.64 -1.64 1.34; V 2.64 -1.64 -1.34; V -0.14 3.18 -1.33; V -0.14 3.18 1.33; V -2.81 -1.59 -1.32; V -2.81 -1.59 1.32"}, "path": {"about": "Energies here are r²SCAN's with the quicker settings, over form A, which is the lowest with the final ones. These hops can be repeated without end, and each round advances the guest by 2.36 Å along [1 -1 0] on average.", "forms": {"A": {"energy, eV": 0.0, "form": "The guest is on a site of N, 0.11 Å from its centre. Empty site: N (2.5 Å from the guest)."}, "B": {"energy, eV": 0.24, "form": "The guest is on a site of N, 0.08 Å from its centre. Empty site: N (2.6 Å from the guest)."}, "C": {"energy, eV": 0.45, "form": "The guest is on a site of N, 0.01 Å from its centre. Empty site: N (4.7 Å from the guest)."}}, "hops": [{"from": "B", "to": "C", "in which": "an atom of N moves 2.64 Å", "top, eV": 3.82}, {"from": "C", "to": "B", "in which": "an atom of N moves 2.64 Å", "top, eV": 3.82}, {"from": "B", "to": "B", "in which": "an atom of N moves 2.77 Å", "top, eV": 3.68}, {"from": "B", "to": "B", "in which": "the guest moves 2.56 Å", "top, eV": 2.36}]}, "notes_on_the_results": {"doubts": ["The final run for the highest saddle fell 0.15 eV into another electronic or magnetic state, and the atoms weren't relaxed again.", "The final run for another saddle fell 0.17 eV into another electronic or magnetic state, and the atoms weren't relaxed again."]}, "run_times": ["r²SCAN relaxation of the perfect supercell, in our DFT code (128 atoms): 50 s on 16 vCPUs (AMD EPYC).", "r²SCAN single points at the full cutoff, on the fine mesh with a search for lower electronic states, and on the coarse mesh, in our DFT code, 2 runs (127 to 128 atoms): 336 to 379 s each on 32 vCPUs (AMD EPYC).", "single points in PBEsol, RPBE, optB86b-vdW, in our DFT code, 2 runs (127 to 128 atoms): 97 to 106 s each on 8 vCPUs (AMD EPYC).", "relaxations of a reference crystal or molecule in each functional, in our DFT code, 8 runs (1 to 8 atoms): 8 to 26 s each on 8 vCPUs (AMD EPYC).", "a search for forms and paths with the learned potential PET-OMat-S 1.0, which only proposes structures (127 atoms): 334 s on 8 vCPUs (Intel Xeon).", "a stretch of the search for the lowest path, which is many r²SCAN relaxations and elastic bands, in our DFT code (127 atoms): 99 s on one H100.", "r²SCAN single points at the full cutoff, on the fine mesh with a search for lower electronic states, and on the coarse mesh, in our DFT code, 7 runs (127 to 128 atoms): 33 to 154 s each on one H100.", "single points in PBEsol, RPBE, optB86b-vdW, in our DFT code, 2 runs (127 to 128 atoms): 10 to 158 s each on one H100.", "a search for single sites' forms with the learned potential PET-OMat-S 1.0, which only proposes structures, 2 runs (127 to 128 atoms): 80 to 530 s each on 4 vCPUs (AMD EPYC).", "r²SCAN relaxations of one site, in our DFT code, 2 runs (127 to 128 atoms): 49 to 78 s each on 8 vCPUs (AMD EPYC, AMD EPYC 9755)."]}